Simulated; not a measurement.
{"formula": "TiAl3", "space_group": "I4/mmm", "property": "dilute substitutional solute", "of": {"solute": "Ge"}, "method": {"name": "r²SCAN supercell, relaxed in a fixed cell and corrected for its strain", "program": "dft", "known_error": "In pure non-magnetic metals, plain r²SCAN missed 22 measured heats of solution by 0.13 eV on average and up to 0.5, 32 changes of volume by 0.6 Å³ and up to 3.8, with transition metals' the worst, and 18 bindings with a vacancy by 0.07 eV and up to 0.2, and all three heats at saturation were 0.3 to 0.7 eV too high; no compound was checked."}, "notes": ["One atom of Ge took the place of one of Al or Ti in a supercell of 80 atoms that repeats every 8.6 Å, and the atoms were relaxed in the fixed cell. Each of seven unlike sites was calculated.", "An element's sites are numbered in the order in which the structure lists them."], "values": {"replaces": "Al", "site": ["Al", "4e", 0, 0, 0.1873], "heat_of_solution_from_its_element_eV": -0.26, "chemical_potential_of_the_replaced_atom_for_that_heat_from_its_element_eV": -0.34, "heat_of_solution_at_saturation_eV": -0.06, "change_of_volume_Å3_per_solute_atom": -0.7}, "structure": {"cell": {"a": 3.853, "c": 33.607}, "sites": [["Ti", "4e", 0, 0, 0.0583], ["Ti", "4e", 0, 0, 0.3135], ["Al", "4c", 0, 0.5, 0], ["Al", "4d", 0, 0.5, 0.25], ["Al", "4e", 0, 0, 0.1873], ["Al", "4e", 0, 0, 0.4377], ["Al", "8g", 0, 0.5, 0.1236]], "relaxed_in": "r²SCAN", "starting_structure": "a calculated one from the Materials Cloud three-dimensional crystals database, as copied in the data set Massive Atomic Diversity"}, "ground_state": {"method": "r²SCAN", "program": "dft", "energy_above_hull_meV_per_atom": 0, "magnetic_order": "none"}, "notes_on_the_results": {"notes": ["Its heat of solution on Al3 is −0.26 eV, counted from Ge (space group Fd-3m), so dissolving it gives off heat. That is for the growth of the host that favours the solute most, with a chemical potential, counted from the element at 0 K, of −0.34 eV for Al, in equilibrium with solid TiAl₂ from the Materials Project. The heat would be −0.19 eV on Al2, −0.07 eV on Al5, −0.07 eV on Al1, −0.07 eV on Al4, 1.26 eV on Ti1 and 1.49 eV on Ti2, in the growth that favours each. So those differences needn't be site preferences. The Ge prefers the site of Al3 to that of Ti1 by 2.55 eV where the host is grown poorest in Al, and the site of Al3 to that of Ti1 by 1.18 eV where it is poorest in Ti. At saturation the heat on Al3 is −0.06 eV, with chemical potentials, counted from the elements at 0 K, of 0.00 eV for Ge and −0.13 eV for Al, in equilibrium with elemental Ge and solid Ti₂AlGe₃ from the Materials Project. With little or no cost even then, it may dissolve far beyond the dilute limit, or form a compound that isn't listed.", "With the Ge on Al3, relaxing moves the nearest atoms: 4 Ti by 0.06 Å inwards; 8 Al by 0.03 Å outwards. The Ge stays on the site, and as nearest neighbours has 4 Ti at 2.66 Å and 8 Al at 2.90 Å. By the cell's stress and the host's bulk modulus, each atom of Ge would shrink the crystal by 0.7 Å³, or 5% of a mean atom's volume. This state has no moments, and no run started with one on the solute.", "On Al2 the Ge would change the volume by −1.5 Å³, and has 8 Al at 2.73 to 2.91 Å and 4 Ti at 2.85 Å. On Al5 it would change the volume by −1.1 Å³, and has 8 Al at 2.73 to 2.93 Å and 4 Ti at 2.82 to 2.90 Å. On Al1 it would change the volume by −1.0 Å³, and has 4 Ti at 2.71 Å and 8 Al at 2.74 to 2.89 Å. On Al4 it would change the volume by −0.4 Å³, and has 4 Ti at 2.68 Å and 8 Al at 2.83 to 2.90 Å. On Ti1 it would change the volume by +5.4 Å³, and has 12 Al at 2.73 to 3.03 Å.", "No site between the atoms was calculated. Each cell was relaxed again after the Ge had been pushed 0.3 Å off its place, so that no symmetry could hold it. That gained no more than 0.02 eV. A lower form may still have been missed. Zero-point motion and the entropy of vibrations are left out."]}, "run_times": {"this_property": ["Choice of a supercell: 3 s on 16 vCPUs (AMD EPYC).", "r²SCAN single point, 17 runs: from 40 s (16 atoms, 700 k-points) to 4.6 min (80 atoms, 140 k-points) on 16 vCPUs (AMD EPYC), summing to 39 min.", "r²SCAN relaxation in a fixed cell, 21 runs (80 atoms, 18 k-points): from 40 s (4 steps) to 91 s (5 steps) on 16 vCPUs (AMD EPYC), summing to 24 min.", "Together these used 17 vCPU-hours.", "Its runs, timed or not, include those on the perfect crystal, but not any shared ones behind its elements' energies and its competing phases."]}}